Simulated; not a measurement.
{"formula": "KTlReCl6", "space_group": "P-31c", "property": "magnetic ground state among collinear orders", "method": {"name": "r²SCAN+rVV10", "program": "dft", "known_error": "On insulators without a U in our tests, it told rightly whether a magnet has a net moment or is an antiferromagnet in 124 of 135, missed measured ordered moments by 0.4 μB on average, and gave an order to 9 of 22 that really have none. Its competing phases and elements may have used any of our builds. Put on one zero, their energies agreed within 0.13 meV per atom in nine of ten, but about one magnetic run in fifty ended in another state."}, "notes": ["The moments are spins alone, and a site's is that within a sphere whose radius is about 0.4 of its atom's shortest bond. That holds only a third to three quarters of a 4d or 5d ion's spin.", "The values with spin–orbit coupling rest on a further run, with no atom moved and the spins started along c. All the others leave it out.", "Without a U, the gap in r²SCAN+rVV10 of a compound with moments on an open d shell can be several times too narrow.", "With spin–orbit coupling a gap in r²SCAN+rVV10 is usually too narrow, so it needn't be nearer the real one than the gap without.", "The magnetic orders were compared without spin–orbit coupling, which is strong on Re, and can change which is lowest."], "caution": "Some of these results are doubtful; see the notes after them.", "values": {"magnetic_order": "antiferromagnetic", "kind_of_order_is_decided_in_this_method": true, "net_moment_μB_per_formula_unit": 0.0, "site_moments_μB": {"Re": [1.81, -1.81], "Cl": [0.05, -0.05]}, "with_spin_orbit": {"sizes_of_spin_moments_μB": {"Re": 1.77}}, "without_it_on_the_same_k_points": {"sizes_of_spin_moments_μB": {"Re": 1.81}}, "list_of_orders": [{"order": "the ground state's order (spins opposed in all of the Re–Re pairs at 7.07 Å and none at 7.45 Å)", "energy_meV_per_magnetic_atom": -6.6}, {"order": "spins opposed in 2/3 of the Re–Re pairs at 7.07 Å and 2/3 at 7.45 Å", "energy_meV_per_magnetic_atom": -5.1}, {"order": "spins opposed in half of the Re–Re pairs at 7.07 Å and 2/3 at 7.45 Å", "energy_meV_per_magnetic_atom": -5.0}, {"order": "spins opposed in 1/3 of the Re–Re pairs at 7.07 Å and 2/3 at 7.45 Å", "energy_meV_per_magnetic_atom": -4.9}, {"order": "parallel spins", "energy_meV_per_magnetic_atom": 0}]}, "structure": {"cell": {"a": 7.453, "c": 11.207}, "sites": [["K", "2c", "1/3", "2/3", 0.25], ["Tl", "2b", 0, 0, 0], ["Re", "2d", "2/3", "1/3", 0.25], ["Cl", "12i", 0.0738, 0.4083, 0.6281]], "relaxed_in": "r²SCAN+rVV10", "starting_structure": "a calculated one from the Alexandria database"}, "ground_state": {"method": "r²SCAN+rVV10", "program": "dft", "energy_above_hull_meV_per_atom": 91}, "notes_on_the_results": {"notes": ["By their coarse meshes of k-points, the list's energies can be several meV off.", "Spins are opposed in all of the Re–Re pairs at 7.06 Å and in none at 7.45 Å. The spins form alternating (001) layers, 5.6 Å apart. With its spins parallel, the net moment is 3.00 μB per formula unit, which counts the spin outside the spheres too.", "This is the lowest state found from seven collinear starts. The list's distances and energies, per Re, are from rougher runs with fewer k-points, on the structure relaxed from parallel spins. With the two compared states relaxed and with the full k-points, this state lies 6.6 meV per Re below parallel spins. The list leaves out further states, from −3.4 up."]}}